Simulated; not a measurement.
{"formula": "Al3O3N", "space_group": "R-3m", "property": "infrared spectrum", "method": {"name": "r²SCAN, from the harmonic vibrations at Γ and the Born charges", "program": "dft", "known_error": "In our tests of r²SCAN on 200 measured infrared and Raman lines of 41 crystals, half of the frequencies were within 1.6% and nine in ten within 7%, soft ones worst, but no intensity was compared with a measurement."}, "notes": ["By symmetry, the optical modes are 4A1g + 5Eg, seen in Raman spectra alone; 6A2u + 8Eu, seen in infrared spectra alone; and 2A1u + A2g, seen in neither.", "Only a few kinds of bond are examined in naming a mode's motion, so it may also stretch others.", "The lines are at their harmonic, transverse frequencies. Stability away from Γ wasn't calculated. Intensities are areas, averaged over directions and for a mole of the formula as it's written. A relative one has the largest as 100, and is null where symmetry forbids the line. Brackets give the direction of the field that is absorbed. Only the main shares of the kinetic energy are given.", "The remaining notes are on the crystal's structure and ground state.", "The gap in r²SCAN is typically 20 to 30% too narrow, by our tests."], "caution": "Some of these results are doubtful; see the notes after them.", "values": {"infrared_active_lines": 14, "strongest_line_cm-1": 455, "its_intensity_km_per_mol": 1312, "total_intensity_km_per_mol": 6293, "highest_polar_longitudinal_frequency_cm-1": 999, "lines": [{"frequency_cm-1": 231, "symmetry": "A1u", "relative_intensity": null, "raman_active": false, "kinetic_energy": "Al 97%"}, {"frequency_cm-1": 261, "symmetry": "Eu (⊥ c)", "relative_intensity": 5, "raman_active": false, "kinetic_energy": "Al 86%"}, {"frequency_cm-1": 334, "symmetry": "Eu (⊥ c)", "relative_intensity": 2, "raman_active": false, "kinetic_energy": "Al 86%"}, {"frequency_cm-1": 341, "symmetry": "Eg", "relative_intensity": null, "raman_active": true, "kinetic_energy": "Al 53%, O 47%"}, {"frequency_cm-1": 342, "symmetry": "A1g", "relative_intensity": null, "raman_active": true, "kinetic_energy": "Al 55%, O 26%, N 19%"}, {"frequency_cm-1": 350, "symmetry": "A2u (∥ c)", "relative_intensity": 0, "raman_active": false, "kinetic_energy": "Al 81%"}, {"frequency_cm-1": 371, "symmetry": "Eu (⊥ c)", "relative_intensity": 38, "raman_active": false, "kinetic_energy": "Al 85%", "motion": "stretches Al–O"}, {"frequency_cm-1": 379, "symmetry": "Eg", "relative_intensity": null, "raman_active": true, "kinetic_energy": "O 89%"}, {"frequency_cm-1": 383, "symmetry": "A2g", "relative_intensity": null, "raman_active": false, "kinetic_energy": "O 100%"}, {"frequency_cm-1": 411, "symmetry": "Eg", "relative_intensity": null, "raman_active": true, "kinetic_energy": "O 71%, N 27%"}, {"frequency_cm-1": 450, "symmetry": "A1u", "relative_intensity": null, "raman_active": false, "kinetic_energy": "O 97%", "motion": "stretches Al–O"}, {"frequency_cm-1": 455, "symmetry": "Eu (⊥ c)", "relative_intensity": 84, "raman_active": false, "kinetic_energy": "O 73%, Al 26%", "motion": "stretches Al–O"}, {"frequency_cm-1": 455, "symmetry": "A2u (∥ c)", "relative_intensity": 100, "raman_active": false, "kinetic_energy": "O 61%, Al 39%", "motion": "stretches Al–O"}, {"frequency_cm-1": 535, "symmetry": "Eu (⊥ c)", "relative_intensity": 64, "raman_active": false, "kinetic_energy": "O 70%, Al 28%"}, {"frequency_cm-1": 593, "symmetry": "Eg", "relative_intensity": null, "raman_active": true, "kinetic_energy": "O 52%, Al 39%", "motion": "stretches Al–O"}, {"frequency_cm-1": 596, "symmetry": "A1g", "relative_intensity": null, "raman_active": true, "kinetic_energy": "O 75%, Al 25%"}, {"frequency_cm-1": 605, "symmetry": "Eu (⊥ c)", "relative_intensity": 0, "raman_active": false, "kinetic_energy": "Al 97%"}, {"frequency_cm-1": 615, "symmetry": "Eu (⊥ c)", "relative_intensity": 99, "raman_active": false, "kinetic_energy": "O 80%, Al 20%", "motion": "stretches Al–O"}, {"frequency_cm-1": 645, "symmetry": "A2u (∥ c)", "relative_intensity": 0, "raman_active": false, "kinetic_energy": "Al 95%"}, {"frequency_cm-1": 665, "symmetry": "A2u (∥ c)", "relative_intensity": 9, "raman_active": false, "kinetic_energy": "Al 72%, O 25%", "motion": "stretches Al–O"}, {"frequency_cm-1": 705, "symmetry": "A1g", "relative_intensity": null, "raman_active": true, "kinetic_energy": "O 83%", "motion": "stretches Al–O"}, {"frequency_cm-1": 709, "symmetry": "Eu (⊥ c)", "relative_intensity": 25, "raman_active": false, "kinetic_energy": "N 68%, Al 16%, O 16%", "motion": "stretches Al–N"}, {"frequency_cm-1": 712, "symmetry": "A2u (∥ c)", "relative_intensity": 20, "raman_active": false, "kinetic_energy": "O 56%, Al 43%"}, {"frequency_cm-1": 713, "symmetry": "Eg", "relative_intensity": null, "raman_active": true, "kinetic_energy": "N 58%, O 42%"}, {"frequency_cm-1": 879, "symmetry": "A2u (∥ c)", "relative_intensity": 32, "raman_active": false, "kinetic_energy": "N 79%", "motion": "stretches Al–N"}, {"frequency_cm-1": 882, "symmetry": "A1g", "relative_intensity": null, "raman_active": true, "kinetic_energy": "N 77%, O 16%", "motion": "stretches Al–N"}]}, "structure": {"cell": {"a": 5.617, "c": 13.954}, "sites": [["Al", "3a", 0, 0, 0], ["Al", "6c", 0, 0, 0.3675], ["Al", "9d", 0.5, 0, 0.5], ["O", "18h", 0.1579, 0.8421, 0.0826], ["N", "6c", 0, 0, 0.2376]], "relaxed_in": "r²SCAN", "starting_structure": "a calculated one from the Materials Project"}, "ground_state": {"method": "r²SCAN", "program": "dft", "energy_above_hull_meV_per_atom": 57, "magnetic_order": "none"}, "notes_on_the_results": {"notes": ["The second strongest line, at 615 cm⁻¹, is 99% as strong as the strongest, so a small error could make them change places.", "The Born charges, as means over directions and each element's atoms, are 2.88 for Al, −2.10 for O and −2.32 for N."]}, "run_times": {"this_property": ["r²SCAN DFPT Γ-point phonons, permittivity and Born charges with their ground state (14 atoms, 4×4×4 k-mesh, further k-points of its own for the field's response): 13 s on 16 vCPUs (AMD EPYC)."]}}